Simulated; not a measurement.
{"formula": "Eu3Ga2P4", "space_group": "C2/c", "property": "plasma frequency and Fermi velocity", "method": {"name": "r²SCAN", "program": "The DFT code and BoltzTraP2 26.3.1", "known_error": "In our tests on 28 metals, its plasma frequencies missed the measured ones by 13% in the median and were mostly too high, most of all in the magnets Fe and FeSn, at 1.7 and 2.6 times the measured."}, "notes": ["BoltzTraP2 interpolated the bands from 2743 irreducible k-points. The sums over the Fermi surface are at 300 K, without spin–orbit coupling. The plasma frequency is Drude's, unscreened. All electrons are taken to have one mean free path λ, which isn't calculated. Correlations that make electrons heavier are left out.", "r²SCAN puts europium's filled 4f states too high, so the real crystal may be a semiconductor, with no Fermi surface.", "These are the figures of the magnetic order that is given, and can change much with that order.", "The remaining notes are on the crystal's structure and ground state.", "r²SCAN can make the volume of a compound of divalent Eu 5% too small.", "r²SCAN can choose the wrong magnetic order in a metal."], "caution": "Some of these results are doubtful; see the notes after them.", "structure": {"cell": {"a": 12.906, "b": 10.056, "c": 6.53, "beta": 90.76}, "sites": [["Eu", "4e", 0, 0.1005, 0.25], ["Eu", "8f", 0.1212, 0.373, 0.9688], ["Ga", "8f", 0.2033, 0.1215, 0.5887], ["P", "8f", 0.116, 0.3253, 0.4769], ["P", "8f", 0.1558, 0.0855, 0.9339]], "relaxed_in": "r²SCAN", "starting_structure": "a measured one from the Crystallography Open Database"}, "values": {"plasma_frequency_eV": 0.31, "rms_fermi_velocity_1e5_m_per_s": 1.52, "resistivity_times_mean_free_path_1e-16_ohm_m2": 862, "lowest_plasma_frequency_eV": 0.25, "highest_plasma_frequency_eV": 0.33, "resistivity_times_mean_free_path_along_best_axis_1e-16_ohm_m2": 761, "resistivity_times_mean_free_path_along_worst_axis_1e-16_ohm_m2": null, "spin_polarisation_of_current_percent": 100}, "ground_state": {"method": "r²SCAN", "program": "dft", "energy_above_hull_meV_per_atom": 5, "magnetic_order": "ferromagnetic"}, "notes_on_the_results": {"notes": ["The plasma frequency is 0.33 eV along b, 0.33 along [10−1] and 0.25 at 27° from the normal to the ab plane, with a root mean square of 0.31.", "The resistivity times λ is 761 × 10⁻¹⁶ Ω m² along b, 791 at 4° from [10−1] and 1100 at 31° from the normal to the ab plane, with a harmonic mean of 862. A product of over 999 isn't given as a value, since it is only rough, and the k-mesh's noise can make it far too low.", "The mean plasma frequency is 0.31 eV for the majority spin and 0.00 eV for the minority spin, which add in squares. In these sums the two spins have 0.04 and 0.00 states per eV and atom. With one relaxation time, the current's spin polarisation is 100%, in favour of the majority spin.", "In this method it has few carriers, whose number rests on a slight overlap of the bands, so these figures are only rough.", "The remaining notes are on the crystal's structure and ground state.", "The crystal lies 5 meV per atom above another structure of this formula, one built by analogy with a form of Eu₃In₂P₄, in space group Pnnm.", "r²SCAN puts europium's filled 4f states too high, which often closes a gap, and then makes its magnetic order unreliable. In that functional the crystal's electrons nearly fill whole bands, so the real one may well be a semiconductor."]}, "run_times": {"this_property": ["r²SCAN single point with band energies, 21 runs (18 atoms, 216 k-points, spin-polarised): from 60 s (bands at 59 k-points) to 4.4 min (bands at 320 k-points) on 16 vCPUs, summing to 37 min.", "BoltzTraP2, band interpolation and Boltzmann transport, 5 runs (18 atoms, 44 bands): from 6 s (59 irreducible k-points) to 50 s (2,743 irreducible k-points) on 4 vCPUs (AMD EPYC), summing to 85 s.", "Together these used 10 vCPU-hours."]}}